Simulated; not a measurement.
{"formula": "Rb6BrCl5", "space_group": "C2/m", "property": "relaxed structure and formation energy", "method": {"name": "r²SCAN+rVV10", "program": "dft"}, "notes": ["A learned potential took the relaxation's first steps, and DFT finished it. No distortion of lower symmetry was looked for, except any that an order of spins or orbitals brings, so the crystal may be unstable against one.", "The hull is built from a list of measured and predicted phases of these elements, in the same method. Most of those were relaxed by a learned potential and then loosely by DFT, which in a few left the potential's cell as it was.", "A label such as Rb1 counts that element's sites, in the structure's order.", "The formation energy is relative to bcc Rb, solid Br₂ and Cl₂ molecules.", "Our list of phases has no other structure of this formula, so none was compared.", "The gap of a halide in r²SCAN+rVV10 is typically 25 to 35% too narrow, by our tests."], "values": {"formation_energy_eV_per_atom": -2.225, "energy_above_hull_meV_per_atom": 7, "cohesive_energy_eV_per_atom": 3.31, "band_gap_eV": 5.29, "gap_is_direct": true, "least_direct_gap_eV": 5.29, "density_g_per_cm3": 2.97, "volume_Å3_per_atom": 35.9, "magnetic_order": "none", "dimensions_of_bonding": 3, "is_polar": false, "nearest_neighbours_Å": {"Rb–Cl": 3.23, "Rb–Br": 3.37}, "neighbours": {"Rb1": "5 Cl (1 at 3.23 and 4 at 3.29 Å) and 1 Br at 3.37 Å [RbCl₅Br octahedron]", "Rb2": "5 Cl (1 at 3.25, 2 at 3.29 and 2 at 3.31 Å) and 1 Br at 3.37 Å [RbCl₅Br octahedron]", "Br": "6 Rb at 3.37 Å", "Cl1": "6 Rb (2 at 3.23 and 4 at 3.31 Å)", "Cl2": "6 Rb at 3.29 Å", "Cl3": "6 Rb (2 at 3.25, 2 at 3.29 and 2 at 3.31 Å)"}, "lowest_mixture_of_other_formulas": [{"formula": "RbCl", "space_group": "Pm-3m", "share_of_atoms": 0.833, "formation_energy_eV_per_atom": -2.282, "structure_is_from": "the Materials Project"}, {"formula": "RbBr", "space_group": "Pm-3m", "share_of_atoms": 0.167, "formation_energy_eV_per_atom": -1.985, "structure_is_from": "the Materials Project"}], "energy_above_that_mixture_meV_per_atom": 7}, "structure": {"cell": {"a": 8.083, "b": 13.996, "c": 8.08, "beta": 109.49}, "sites": [["Rb", "4i", 0.2564, 0, 0.7461], ["Rb", "8j", 0.2447, 0.3294, 0.746], ["Br", "2a", 0, 0, 0], ["Cl", "2d", 0, 0.5, 0.5], ["Cl", "4g", 0, 0.333, 0], ["Cl", "4h", 0, 0.1645, 0.5]], "relaxed_in": "r²SCAN+rVV10", "before_relaxation": {"source": "a calculated one from the Alexandria database", "space_group": "C2/m", "cell": {"a": 8.262, "b": 14.304, "c": 8.266, "beta": 109.51}, "sites": [["Rb", "4i", 0.2574, 0, 0.7432], ["Rb", "8j", 0.2429, 0.3283, 0.7446], ["Br", "2a", 0, 0, 0], ["Cl", "2d", 0, 0.5, 0.5], ["Cl", "4g", 0, 0.3332, 0], ["Cl", "4h", 0, 0.1648, 0.5]]}}, "notes_on_the_results": {"notes": ["The RbCl in the mixture lies 5 meV per atom below its usual form, which is in space group Fm-3m (COD 9009736).", "The RbBr in the mixture lies 3 meV per atom below its usual form, which is in space group Fm-3m (COD 9009737).", "The relaxed crystal is itself among the listed phases, one from Alexandria.", "No moments survive from a start with parallel spins.", "The band gap is direct, at Γ."], "on_the_method": {"known_error": "On compounds with a large volume per atom in our tests, it missed measured formation enthalpies by 0.06 eV per atom and volumes by 1.7% on average. Its competing phases and elements may have used any of our builds. Put on one zero, their energies agreed within 0.13 meV per atom in nine of ten, but about one magnetic run in fifty ended in another state."}}, "run_times": {"relaxation_and_ground_state": ["The learned potential PET-MAD, first guess at the structure, which DFT may not use (12 atoms): 9 s on 4 vCPUs (Intel Xeon).", "r²SCAN+rVV10 single point (12 atoms, 3×3×3 k-mesh, spin-polarised): 20 s on 4 vCPUs (Intel Xeon).", "r²SCAN+rVV10 relaxation, 2 runs (12 atoms): 7 s (3×3×3 k-mesh, 5 steps) and 7 s (96 k-points, 2 steps) on 16 vCPUs (AMD EPYC).", "r²SCAN+rVV10 single point with band energies (12 atoms, 3×3×3 k-mesh, bands at 75 k-points): 19 s on 16 vCPUs (AMD EPYC).", "r²SCAN+rVV10 single point with band energies (12 atoms, 3×3×3 k-mesh, bands at 5 k-points): 18 s on 4 vCPUs (Intel Xeon).", "Together these used 12 vCPU-minutes."]}}